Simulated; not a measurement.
{"formula": "CdInAsS", "space_group": "R3m", "property": "a calculation that gave no result", "of": {"calculation": "a switching path"}, "method": {"name": "a switching path, for the crystal as relaxed in r²SCAN+rVV10", "program": "The DFT code for the ground state"}, "caution": "The crystal's structure or ground state is in some doubt; see the notes after the results.", "structure": {"cell": {"a": 4.232, "c": 20.628}, "sites": [["Cd", "3a", 0, 0, 0], ["In", "3a", 0, 0, 0.4981], ["As", "3a", 0, 0, 0.8733], ["S", "3a", 0, 0, 0.3753]], "relaxed_in": "r²SCAN+rVV10", "starting_structure": "a calculated one, made by putting other elements into a structure from the Materials Project or the Crystallography Open Database and relaxing it with the learned potential PET-OMat"}, "ground_state": {"method": "r²SCAN+rVV10", "program": "dft", "energy_above_hull_meV_per_atom": 20, "magnetic_order": "none"}, "notes_on_the_results": {"notes": ["The polarisation would be the change from a reference, a non-polar structure halfway to the reversed crystal, and each one that DFT was given couldn't be relaxed, or changed too far as it relaxed. The search found only far references, which take a large shear, or a shift of over 1.2 Å for some atom or 0.56 Å as a root mean square. A real crystal may well not switch by so long a route.", "The remaining notes are on the crystal's structure and ground state.", "At its size, the gap in r²SCAN+rVV10 is typically 20 to 40% too narrow, by our tests, and can be under half the real one."]}, "run_times": {"this_calculation": ["r²SCAN+rVV10 relaxation, 2 runs (4 atoms): 15 s (490 k-points, 5 steps) and 24 s (196 k-points, 12 steps) on 4 vCPUs (AMD EPYC).", "r²SCAN+rVV10 relaxation (4 atoms, 2,592 k-points, 5 steps): 15 s on 16 vCPUs (AMD EPYC).", "Together these used 6.6 vCPU-minutes."]}}